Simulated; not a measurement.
{"formula": "CuCd(SeO3)2", "space_group": "P2_1/c", "property": "relaxed structure and ground state", "method": {"name": "r²SCANh", "program": "dft", "in_general": "The crystal is relaxed with density functional theory in a plane-wave PAW code, using r²SCANh, a hybrid of r²SCAN with a tenth of exact exchange, with spin. DFT starts from a learned potential's guess (PET-MAD or PET-OMat) where that lies near the starting structure, and from the starting structure too where the guess goes far. A few collinear magnetic orders are tried wherever a moment survives, and the relaxation keeps the starting symmetry unless such an order lowers it. All this is at 0 K, for perfectly ordered crystals, without zero-point energy, spin–orbit coupling, a Hubbard U or long-range dispersion forces. Here r²SCAN relaxes each crystal first and searches its magnetic orders. r²SCANh then relaxes it again on a coarser k-mesh, and its energy is corrected to the usual mesh by the change that r²SCAN shows between the two. That leaves an error of about 2 meV per atom in an insulator, and up to 20 in a metal. Where both functionals give a crystal no moments and a gap of over 0.15 eV, and r²SCAN shows that the coarser mesh displaces its structure, that is corrected in the same way."}, "values": {"volume_Å3_per_atom": 14.21, "density_g_per_cm3": 5.02, "formation_energy_eV_per_atom": -0.974, "band_gap_eV": 3.25, "least_direct_gap_eV": 3.25, "magnetic_order": "antiferromagnetic", "net_spin_moment_μB_per_formula_unit": 0.0, "largest_atomic_spin_moment_μB": 0.73}, "structure": {"cell": {"a": 7.476, "b": 10.465, "c": 7.282, "beta": 93.94}, "sites": [["Cu", "4e", 0.1836, 0.083, 0.4749], ["Cd", "4e", 0.2412, 0.0457, 0.0159], ["Se", "4e", 0.0657, 0.7212, 0.7477], ["Se", "4e", 0.4443, 0.6045, 0.1965], ["O", "4e", 0.0416, 0.6239, 0.9305], ["O", "4e", 0.0422, 0.6136, 0.5729], ["O", "4e", 0.1395, 0.2065, 0.2728], ["O", "4e", 0.2855, 0.013, 0.7094], ["O", "4e", 0.368, 0.0128, 0.3312], ["O", "4e", 0.4807, 0.6327, 0.4231]], "relaxed_in": "r²SCANh", "starting_structure": "a measured one from the Crystallography Open Database", "before_relaxation": {"space_group": "P2_1/c", "cell": {"a": 7.515, "b": 10.394, "c": 7.257, "beta": 94.4}, "sites": [["Cu", "4e", 0.1835, 0.0819, 0.4769], ["Cd", "4e", 0.2396, 0.0497, 0.0134], ["Se", "4e", 0.0676, 0.7201, 0.7462], ["Se", "4e", 0.4468, 0.6071, 0.1975], ["O", "4e", 0.0433, 0.6198, 0.9278], ["O", "4e", 0.0477, 0.6139, 0.5687], ["O", "4e", 0.139, 0.2109, 0.2787], ["O", "4e", 0.2882, 0.011, 0.7123], ["O", "4e", 0.3685, 0.0144, 0.3305], ["O", "4e", 0.4866, 0.6382, 0.424]]}}, "measured": ["Measured at an unlisted temperature: a = 7.515 Å, b = 10.394 Å, c = 7.257 Å and β = 94.40° (Cao et al., Dalton Transactions, 2015; COD 7035127). The relaxed volume is 0.6% larger. In the measured cell, the relaxed fractional coordinates put every atom within 0.08 Å of its measured place."], "notes_on_the_results": {"notes": ["Relaxed CuCd(SeO₃)₂: space group P2_1/c, 40 atoms in the primitive cell, 14.21 Å³ per atom, 5.02 g/cm³", "Neighbours: Cu has 5 O (4 at 1.91 to 1.97 and 1 at 2.42 Å). Cd has 7 O at 2.29 to 2.70 Å [1 more O at 3.20 Å]. Se1 and Se2 have 3 O at 1.68 to 1.72 Å [SeO₃ trigonal pyramid]. O1 has 1 Se at 1.70 Å and 2 Cu at 1.91 and 2.42 Å. O2 has 1 Se at 1.70 Å and 2 Cd at 2.29 Å. O3 and O5 have 1 Se at 1.71 to 1.72 Å, 1 Cu at 1.93 to 1.97 Å (Se–O–Cu 117 to 118°) and 1 Cd at 2.45 to 2.67 Å. O4 has 1 Se at 1.72 Å, 1 Cu at 1.96 Å (Se–O–Cu 117°) and 1 Cd at 2.30 Å. O6 has 1 Se at 1.68 Å and 2 Cd at 2.29 and 2.70 Å. The shortest Cu–Cu distance is 3.29 Å, Cu–Cd 3.42 Å and Cd–Cd 3.72 Å.", "Formation energy: −0.974 eV per atom, from fcc Cu (space group Fm-3m), hcp Cd (space group P6_3/mmc), trigonal Se (space group P3_121) and O₂ molecules.", "Magnetism: undecided, since r²SCANh can't rank its best parallel and opposed orders. The results here are for the one that is antiferromagnetic, with no net moment. Spins are parallel out to 3.29 Å, and opposed in all of the Cu–Cu pairs at 5.03 Å and in none at 5.05 Å. The spins form (100) layers 2.7 to 4.7 Å apart, two up and two down. The moments within atomic spheres, whose radii are about 0.4 of each atom's shortest bond and so grow with it, are Cu ±0.73, O1 ±0.06, O3 ±0.07, O4 ±0.05, O5 ±0.06 μB. r²SCAN searched the magnetic orders from 14 collinear starts, and its best with opposed spins was then relaxed in r²SCANh, as were parallel spins. In r²SCANh it lies 0.7 meV per Cu below them, which is too little to rank them. The order that can't be ranked against this one has a net moment. In r²SCAN itself, the best order with opposed spins lies 1.2 meV per Cu below parallel spins.", "r²SCAN had relaxed the crystal to 14.30 Å³ per atom.", "Band gap (r²SCANh): 3.25 eV, direct. That is in the zone of the magnetic cell, which is twice as large as the crystal's primitive cell and folds its bands. On this structure r²SCAN's gap is 1.75 eV, and direct."]}, "run_times": {"this_calculation": ["The learned potential PET-MAD, first guess at the structure, which DFT may not use (40 atoms): 17 s on 4 vCPUs (AMD EPYC).", "r²SCAN single point, 22 runs (spin-polarised): from 9 s (40 atoms, 12 k-points, light settings) to 96 s (40 atoms, 84 k-points) on 16 vCPUs, summing to 9.9 min.", "r²SCAN single point, 2 runs (40 atoms): 19 s (4 k-points, spin-polarised) and 58 s (12 k-points, light settings) on 4 vCPUs.", "r²SCAN relaxation (40 atoms, 24 k-points, spin-polarised, 7 steps): 67 s on 16 vCPUs (Intel Xeon).", "r²SCANh single point (80 atoms, 2 k-points, spin-polarised): 98 s on 32 vCPUs (AMD EPYC).", "r²SCANh single point (40 atoms, 4 k-points, spin-polarised): 48 s on 16 vCPUs (AMD EPYC).", "PBEsol+U single point, 2 runs (80 atoms, 4 k-points, spin-polarised): 13 to 15 s each on 16 vCPUs (AMD EPYC).", "PBEsol+U single point, 2 runs (40 atoms, 4 k-points, spin-polarised): 21 to 23 s each on 4 vCPUs (AMD EPYC).", "PBEsol+U search for the lowest filling of the orbitals (80 atoms, 4 k-points, spin-polarised, light settings): 45 s on 16 vCPUs (AMD EPYC).", "PBEsol+U search for the lowest filling of the orbitals (40 atoms, 4 k-points, spin-polarised, light settings): 5.2 min on 4 vCPUs (AMD EPYC).", "r²SCANh single point (80 atoms, 2 k-points, spin-polarised): 28 min on 32 vCPUs (Intel Xeon).", "r²SCANh single point (40 atoms, 4 k-points, spin-polarised): 3.8 min on 16 vCPUs (AMD EPYC).", "r²SCANh relaxation (80 atoms, 2 k-points, spin-polarised, 8 steps): 4.3 min on 32 vCPUs (Intel Xeon).", "r²SCANh relaxation (40 atoms, 4 k-points, spin-polarised, 8 steps): 2.3 min on 16 vCPUs (AMD EPYC).", "r²SCAN single point with band energies, 2 runs (80 atoms, 40 k-points, spin-polarised): 75 s (bands at 5 k-points) and 1.9 min (bands at 34 k-points) on 16 vCPUs (AMD EPYC).", "r²SCANh single point with band energies (80 atoms, 4 k-points, bands at 1 k-point, spin-polarised): 1.7 min on 32 vCPUs (AMD EPYC).", "Together these used 25 vCPU-hours."]}}